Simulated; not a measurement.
{"formula": "CaMgPtGa2", "space_group": "Imm2", "property": "plasma frequency and Fermi velocity", "method": {"name": "r²SCAN", "program": "The DFT code and BoltzTraP2 26.3.1", "known_error": "In our tests on 28 metals, its plasma frequencies missed the measured ones by 13% in the median and were mostly too high, most of all in the magnets Fe and FeSn, at 1.7 and 2.6 times the measured."}, "notes": ["BoltzTraP2 interpolated the bands from 331 irreducible k-points. The sums over the Fermi surface are at 300 K, without spin–orbit coupling. The plasma frequency is Drude's, unscreened. All electrons are taken to have one mean free path λ, which isn't calculated. Correlations that make electrons heavier are left out."], "structure": {"cell": {"a": 4.222, "b": 4.185, "c": 11.391}, "sites": [["Ca", "2a", 0, 0, 0], ["Mg", "2b", 0, 0.5, 0.2421], ["Pt", "2a", 0, 0, 0.6089], ["Ga", "2a", 0, 0, 0.3931], ["Ga", "2b", 0, 0.5, 0.7438]], "relaxed_in": "r²SCAN", "starting_structure": "a calculated one from the Alexandria database"}, "values": {"plasma_frequency_eV": 5.73, "rms_fermi_velocity_1e5_m_per_s": 7.05, "resistivity_times_mean_free_path_1e-16_ohm_m2": 11.3, "lowest_plasma_frequency_eV": 5.15, "highest_plasma_frequency_eV": 6.24, "resistivity_times_mean_free_path_along_best_axis_1e-16_ohm_m2": 10.8, "resistivity_times_mean_free_path_along_worst_axis_1e-16_ohm_m2": 12.4}, "ground_state": {"method": "r²SCAN", "program": "dft", "energy_above_hull_meV_per_atom": 73, "magnetic_order": "none"}, "notes_on_the_results": {"notes": ["The plasma frequency is 6.24 eV along c, 5.75 along b and 5.15 along a, with a root mean square of 5.73. On their own k-mesh, these sums have 0.51 states per eV and atom at the Fermi level.", "The resistivity times λ is 10.8 × 10⁻¹⁶ Ω m² along c, 10.9 along b and 12.4 along a, with a harmonic mean of 11.3."]}, "run_times": {"this_property": ["r²SCAN single point with band energies, 3 runs (5 atoms, 480 k-points): from 18 s (bands at 143 k-points) to 34 s (bands at 320 k-points) on 4 vCPUs (AMD EPYC), summing to 78 s.", "BoltzTraP2, band interpolation and Boltzmann transport, 2 runs (5 atoms, 4 bands): 11 s (143 irreducible k-points) and 11 s (331 irreducible k-points) on 4 vCPUs (Intel Xeon).", "Together these used 6.7 vCPU-minutes."]}}